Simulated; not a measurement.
{"formula": "GdTl", "space_group": "P4/mmm", "property": "altermagnetism and spin splitting", "method": {"name": "r²SCAN", "program": "dft", "known_error": "Its classing of a given order agreed with a second analysis for all 137 antiferromagnets in our tests, so it is as sure as the calculated order and structure."}, "notes": ["The values leave out spin–orbit coupling.", "The remaining notes are on the crystal's structure and ground state.", "r²SCAN can choose the wrong magnetic order in a metal."], "caution": "The crystal's structure or ground state is in some doubt; see the notes after the results.", "structure": {"cell": {"a": 3.482, "c": 4.523}, "sites": [["Gd", "1a", 0, 0, 0], ["Tl", "1d", 0.5, 0.5, 0.5]], "relaxed_in": "r²SCAN", "starting_structure": "a calculated one from the Materials Project"}, "values": {"is_altermagnet": false, "largest_spin_moment_within_a_sphere_μB": 7.45}, "ground_state": {"method": "r²SCAN", "program": "dft", "energy_above_hull_meV_per_atom": 0, "magnetic_order": "antiferromagnetic"}, "notes_on_the_results": {"notes": ["In the calculated order, spins are parallel out to 3.48 Å, and opposed in all of the Gd–Gd pairs at 4.52 Å and in none at 4.92 Å. The real crystal's pattern can be another.", "It isn't an altermagnet, since a translation takes one spin's atoms to the other's, which makes the two spins' bands the same at every k-point. None of the orders that were searched is one.", "The remaining notes are on the crystal's structure and ground state.", "The crystal's relaxation began in space group Pm-3m with 2 atoms in the primitive cell, and didn't keep that symmetry.", "Learned potentials relaxed some other structures of this formula and put them higher, and DFT didn't calculate them, so one may still be lower."]}}